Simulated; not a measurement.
{"formula": "K3Zn2F7", "space_group": "I4/mmm", "property": "electronic permittivity and Born charges", "method": {"name": "HSE06 perturbation theory, with the ions held, on the structure from r²SCAN", "program": "dft", "known_error": "In our tests of HSE06 on 19 crystals without moments, the electronic permittivity was typically 2% from the measured one, and at worst 35% too low."}, "notes": ["The indices and the reflectance, at normal incidence, hold well below the gap and above the vibrations, and the polarisability is by Clausius and Mossotti's relation. A single permittivity is a mean over directions, and the single index and the reflectance follow from the mean electronic permittivity. The principal indices are listed lowest first, and the birefringence is their spread.", "Tensors have x along a and y in the plane of a and b, and a Born tensor is that of the atom at its site's listed position, with a row for each direction of the field. An element's sites are numbered in the structure's order.", "The structure's stability wasn't tested in HSE06.", "The remaining notes are on the crystal's structure and ground state.", "The gap of a halide in r²SCAN is typically 25 to 35% too narrow, by our tests."], "structure": {"cell": {"a": 4.05, "c": 21.085}, "sites": [["K", "2a", 0, 0, 0], ["K", "4e", 0, 0, 0.1844], ["Zn", "4e", 0, 0, 0.4035], ["F", "2b", 0, 0, 0.5], ["F", "4e", 0, 0, 0.3083], ["F", "8g", 0, 0.5, 0.0949]], "relaxed_in": "r²SCAN", "starting_structure": "a measured one from the Crystallography Open Database"}, "values": {"electronic_permittivity": 2.09, "refractive_index": 1.45, "principal_refractive_indices": [1.443, 1.448, 1.448], "birefringence": 0.005, "reflectance_below_the_gap": 0.033, "electronic_polarisability_Å3_per_formula_unit": 11.0, "electronic_permittivity_tensor": [[2.1, 0, 0], [0, 2.1, 0], [0, 0, 2.08]], "born_charges_e": [{"site": "K1", "mean": 1.17, "tensor": [[1.19, 0, 0], [0, 1.19, 0], [0, 0, 1.13]]}, {"site": "K2", "mean": 1.18, "tensor": [[1.15, 0, 0], [0, 1.15, 0], [0, 0, 1.24]]}, {"site": "Zn", "mean": 2.25, "tensor": [[2.3, 0, 0], [0, 2.3, 0], [0, 0, 2.16]]}, {"site": "F1", "mean": -1.14, "tensor": [[-0.91, 0, 0], [0, -0.91, 0], [0, 0, -1.59]]}, {"site": "F2", "mean": -1.13, "tensor": [[-0.98, 0, 0], [0, -0.98, 0], [0, 0, -1.43]]}, {"site": "F3", "mean": -1.16, "tensor": [[-1.67, 0, 0], [0, -0.93, 0], [0, 0, -0.87]]}]}, "ground_state": {"method": "r²SCAN", "program": "dft", "energy_above_hull_meV_per_atom": 0, "magnetic_order": "none"}, "run_times": {"this_property": ["HSE06 single point (12 atoms, 25 k-points): 7 s on 16 vCPUs (AMD EPYC).", "HSE06 DFPT permittivity and Born charges with their ground state (12 atoms, 25 k-points, further k-points of its own for the field's response): 30 s on 16 vCPUs (AMD EPYC).", "Together these used 9.9 vCPU-minutes."]}}